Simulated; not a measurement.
{"material": "amorphous As₃₅Te₆₅", "family": "selector and phase-change alloys", "design": {"base": "Te", "second": "As", "second_percent": 35, "third": null, "third_percent": 0, "fourth": null, "fourth_percent": 0}, "nominal_atomic_percent": {"As": 35.0, "Te": 65.0}, "method": "One cell of this glass, which learned potentials quenched from the melt and DFT then relaxed. One cell's values scatter about the glass's. The melts were cooled under a load, which was chosen to bring six trial glasses near their measured densities. So fast a quench leaves more disorder than a real glass has, and the composition may really crystallise or unmix. VASP then calculated the cells in r²SCAN+rVV10 at one k-point, without spin. A cell counts as relaxed if no force is over 0.15 eV/Å. A learned potential proposes how the ions follow a strain or a field, and directions in which it slides are pinned. That can leave one cell's modulus a fifth too high. The moduli are Voigt's averages, an upper bound. Neighbours are counted within 0.4 Å of the sum of their covalent radii but not across four-membered rings, and their means are over the atoms. The mean bond length averages each kind of bond's median. The formation energy is from the elements' crystals and molecules, whose runs had their own cutoff and k-meshes, with no correction. The electrons' responses are plain r²SCAN's. The spectrum is of independent electrons on a finer mesh, with the empty bands raised by HSE06's shift. Tauc's line is fitted where α is 100,000 to 400,000 per cm. The index is at 1550 nm, from that spectrum alone. The index leaves out the defects' absorption, below the Tauc gap or under 0.25 eV in r²SCAN. A nearly gapless cell's index can be a fifth from the others'.", "check_against_measurements": {"summary": "Against measurements on chalcogenide films and glasses, this method's mean error, and its root-mean-square error in a change, were: density 3% low and 4% (32 cases, and 1 with no value); Young's modulus 14% low and 20% (32 cases); index 7% high and 11% (18 cases); dielectric constant κ 4% high and 24% (8 cases, and 2 with no value); Tauc gap 22% low and 29% (27 cases). Over amorphous materials of all sorts, they were 1% high and 2% for 50 bond lengths, and 1% high and 13% for 53 coordination numbers. Between like materials the Tauc gap did no better than predicting no change. There were too few cases to judge dielectric constant κ. No formation energy or thermal conductivity was compared.", "properties": {"density": {"bar": "met", "least_change_taken_as_resolved": "10%"}, "Young's modulus": {"bar": "missed, with an error in a change of 20%, against a bar of 13% and 44% for predicting no change", "least_change_taken_as_resolved": "22%"}, "refractive index": {"bar": "missed, with an error in a change of 11%, against a bar of 3.5% and 22% for predicting no change", "least_change_taken_as_resolved": "13%"}, "mean bond length": {"bar": "missed, with an error in a change of 2.7% among films, against a bar of 2% and 22% for predicting no change", "least_change_taken_as_resolved": "4%"}, "mean coordination number": {"bar": "missed, with an error in a change of 13% (15% among films), against a bar of 10% and 69% for predicting no change", "least_change_taken_as_resolved": "17%"}}, "failed": {"Tauc gap, between like materials": "an error in a change of 29%, against a bar of 9% and 24% for predicting no change"}}, "atoms_in_the_cell": {"As": 36, "Te": 66}, "density_g_per_cm3": 5.484, "youngs_modulus_gpa": 20.345, "mean_coordination": 2.549, "mean_bond_length_angstrom": 2.708, "formation_energy_ev_per_atom": 0.111, "bulk_modulus_gpa": 17.11, "shear_modulus_gpa": 7.814, "failures": [], "structure_from_the_learned_potential": {"cubic_cell_side_angstrom": 14.81, "positions_angstrom": {"As": [[14.048, 8.727, 9.31], [8.973, 1.9, 13.801], [3.898, 1.209, 8.004], [11.252, 2.837, 7.883], [11.554, 13.533, 0.731], [0.44, 3.562, 10.318], [2.363, 12.501, 0.207], [12.693, 12.076, 5.772], [3.919, 0.443, 13.639], [1.381, 13.729, 6.802], [7.211, 11.47, 8.095], [1.312, 7.938, 8.15], [0.28, 2.102, 8.298], [11.157, 14.805, 4.555], [3.628, 12.286, 2.29], [8.326, 4.141, 12.959], [6.455, 4.826, 1.692], [9.544, 5.66, 14.512], [0.035, 0.328, 14.43], [9.316, 10.267, 7.456], [0.11, 0.608, 5.53], [11.389, 2.2, 14.207], [3.127, 8.622, 10.917], [11.009, 4.104, 0.949], [11.289, 6.486, 12.967], [5.558, 5.959, 8.39], [4.769, 10.067, 5.765], [1.793, 0.208, 8.867], [5.592, 9.606, 8.065], [1.991, 1.936, 4.612], [7.288, 12.945, 4.746], [14.266, 7.204, 11.236], [1.634, 12.039, 3.767], [8.535, 4.344, 4.407], [1.802, 6.688, 11.754], [2.288, 0.154, 0.639]], "Te": [[7.205, 7.637, 7.203], [10.571, 9.915, 9.74], [5.597, 6.648, 14.785], [11.021, 9.159, 13.267], [9.65, 12.62, 13.939], [13.678, 11.858, 0.227], [2.187, 5.342, 9.529], [4.105, 4.715, 13.557], [8.924, 1.029, 7.743], [2.848, 3.302, 6.736], [12.429, 1.714, 3.031], [1.337, 10.591, 10.973], [0.564, 3.868, 3.548], [13.328, 5.889, 14.56], [8.209, 8.993, 13.281], [10.934, 9.072, 1.595], [9.018, 2.388, 1.609], [8.827, 1.16, 4.886], [5.771, 1.624, 0.213], [9.821, 4.021, 10.775], [11.647, 5.947, 4.562], [7.749, 6.563, 3.131], [4.578, 2.451, 10.234], [4.574, 7.489, 5.211], [1.992, 7.959, 4.185], [5.145, 0.67, 2.857], [7.199, 13.744, 2.189], [14.785, 10.428, 2.513], [12.297, 3.428, 12.087], [3.111, 11.567, 8.83], [2.265, 2.34, 11.856], [10.566, 8.745, 4.454], [14.791, 2.912, 14.063], [6.225, 3.541, 5.516], [7.079, 10.287, 4.403], [11.796, 7.289, 8.778], [10.386, 12.623, 6.975], [4.259, 9.244, 13.209], [12.765, 3.266, 5.498], [4.452, 12.656, 13.408], [8.298, 7.996, 10.525], [6.148, 14.058, 10.707], [14.378, 9.116, 13.005], [9.67, 5.363, 6.537], [14.129, 12.51, 7.945], [10.794, 14.175, 11.698], [4.22, 4.637, 3.091], [13.513, 7.31, 2.073], [8.464, 10.551, 1.156], [0.023, 14.1, 3.248], [13.303, 4.866, 8.141], [7.138, 3.77, 8.168], [7.34, 11.555, 10.714], [2.132, 9.118, 0.3], [10.587, 12.703, 3.014], [4.919, 13.68, 5.49], [2.343, 4.07, 1.016], [1.908, 10.131, 6.742], [8.25, 1.089, 10.772], [5.919, 6.357, 10.926], [12.757, 0.931, 8.937], [4.274, 9.774, 2.029], [12.921, 9.454, 5.768], [0.63, 6.408, 6.087], [13.093, 12.545, 12.026], [0.362, 14.395, 11.922]]}}, "structure_relaxed_by_dft": {"cubic_cell_side_angstrom": 14.988, "positions_angstrom": {"As": [[14.181, 8.917, 9.515], [8.746, 2.021, 13.709], [4.139, 1.624, 7.649], [12.216, 1.899, 7.282], [11.51, 13.797, 0.827], [0.635, 3.313, 10.459], [2.299, 12.803, 0.509], [12.925, 12.486, 5.887], [4.18, 0.465, 14.035], [1.725, 14.074, 6.622], [7.452, 11.634, 8.38], [1.172, 8.066, 8.243], [0.501, 2.103, 8.274], [11.253, 0.04, 4.663], [3.427, 12.33, 2.67], [8.188, 4.133, 12.613], [6.554, 4.912, 1.453], [9.096, 5.759, 14.244], [0.218, 0.515, 14.624], [9.61, 10.581, 7.685], [0.22, 0.642, 5.4], [11.148, 2.329, 14.264], [3.126, 8.478, 11.122], [10.837, 4.477, 0.539], [10.628, 6.787, 12.581], [6.007, 6.034, 8.352], [4.857, 10.078, 6.219], [2.227, 0.394, 8.736], [6.114, 9.532, 8.311], [2.165, 1.996, 4.576], [7.417, 12.693, 5.114], [14.268, 7.315, 11.407], [1.316, 11.999, 3.954], [8.473, 4.832, 4.326], [1.602, 6.675, 11.946], [2.426, 0.321, 0.818]], "Te": [[7.819, 7.714, 7.408], [10.77, 9.934, 9.924], [5.455, 6.773, 14.413], [10.889, 9.257, 13.641], [9.641, 12.751, 14.275], [13.566, 12.146, 0.223], [1.907, 5.452, 9.614], [4.19, 4.546, 13.246], [9.744, 1.308, 7.847], [2.707, 3.621, 6.607], [12.084, 1.506, 2.611], [1.554, 10.651, 11.277], [0.755, 3.78, 3.236], [12.808, 5.765, 14.198], [7.957, 9.364, 13.963], [11.071, 9.234, 1.686], [8.423, 3.132, 2.268], [8.803, 0.907, 5.172], [5.966, 1.38, 0.729], [9.958, 4.156, 10.637], [12.08, 6.239, 4.047], [7.755, 6.836, 2.805], [5.034, 2.768, 9.846], [4.355, 7.536, 5.713], [1.982, 8.16, 4.374], [5.091, 0.432, 3.352], [7.41, 14.022, 2.773], [14.862, 10.201, 2.623], [12.298, 3.306, 12.132], [3.158, 11.613, 9.213], [2.666, 2.041, 11.558], [10.998, 8.881, 4.691], [0.095, 3.122, 14.238], [6.208, 4.013, 5.426], [6.645, 10.268, 4.29], [11.934, 7.657, 8.794], [10.792, 12.928, 7.365], [4.122, 9.118, 13.475], [13.203, 3.442, 4.353], [4.548, 12.849, 14.106], [8.25, 8.024, 11.166], [6.415, 14.147, 11.299], [14.079, 9.102, 13.284], [10.654, 4.915, 6.435], [14.812, 12.726, 7.931], [11.062, 14.173, 12.106], [4.562, 4.517, 3.096], [13.496, 7.214, 1.622], [8.588, 10.8, 1.458], [0.013, 14.176, 3.174], [12.635, 4.324, 8.366], [7.544, 3.918, 8.36], [7.458, 11.612, 11.033], [1.715, 9.393, 0.502], [10.862, 12.813, 3.218], [5.248, 13.716, 6.055], [2.539, 3.879, 0.43], [1.683, 10.53, 6.999], [8.558, 0.956, 11.257], [5.904, 6.503, 10.97], [13.451, 0.494, 9.161], [3.957, 9.773, 2.205], [13.312, 9.865, 5.974], [0.114, 6.888, 6.184], [13.493, 12.664, 12.422], [0.669, 14.669, 12.183]]}}, "run_times": ["melt and quench on a learned NEP in LAMMPS, and an anneal on PET-MAD-S 1.6, 6 runs (97 to 102 atoms): 1,235 to 1,303 s each on 4 vCPUs (AMD EPYC).", "r²SCAN+rVV10 relaxation in VASP, 6 runs (97 to 102 atoms): 894 to 3,633 s each on 16 vCPUs (AMD EPYC, Intel Xeon).", "a step, with no result, 4 runs: 91 to 177 s each on 16 vCPUs (AMD EPYC, Intel Xeon).", "r²SCAN+rVV10 elastic constants in VASP, 6 runs (97 to 102 atoms): 961 to 1,342 s each on 16 vCPUs (AMD EPYC, Intel Xeon).", "HSE06 levels in VASP, 4 runs (97 to 102 atoms): 168 to 324 s each on 16 vCPUs (AMD EPYC, Intel Xeon).", "r²SCAN optical spectrum in VASP, 4 runs (97 to 102 atoms): 394 to 1,134 s each on 16 vCPUs (AMD EPYC, Intel Xeon)."]}